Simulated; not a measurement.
{"property": "XPS core-level shifts at a defect", "host": "anatase TiO₂", "formula": "TiO2", "space_group": "I4_1/amd", "defect": "Al on a site of Ti next to a vacancy of O", "symbol": "Al_Ti–v_O(+1)", "charge": 1, "series": ["Core-level shifts of Al in anatase TiO₂", "Core-level shifts of the host's atoms around a guest on a site of Ti next to a vacancy of O in anatase TiO₂"], "method": "Every value is calculated by DFT, and not measured, in the plane-wave PAW program VASP 6.6.1. The cell has 162 sites, on a lattice from r²SCAN in our DFT code, with one mean-value k-point, a cutoff of 410 eV and the PAW files Al_GW, O and Ti_sv. The start is the lowest state of this charge in an earlier search of many sites, shapes and spins, in r²SCAN and HSE06. Its relaxation is in the meta-GGA r²SCAN, as a closed shell. That state's bonds, charges and core levels are used to choose at most three atoms, within 5.5 Å of the defect. On that structure, r²SCAN, the screened hybrid HSE06 and the GGA PBEsol give each one's binding energy as the difference of two total energies (ΔSCF), without and with a whole core hole. Its electron leaves the cell, the valence electrons relax, and the atoms and the other core electrons are held. The hole has no spin, and there is no spin–orbit coupling. Such an energy holds a constant of the PAW file, so only its shift is given, from a reference in the same supercell. Our own code aligns each cell with the perfect one by its far atoms' core levels, and takes out the potential of a charged defect's images, as Kumagai and Oba's point charges (Phys. Rev. B 89, 195205) in the crystal's calculated static permittivity. Bader charges are from critic2, with the smooth valence density summed in the whole density's basins, so they can differ from all-electron ones. The warm-ups start from neutral atoms' density, which in a charged cell draws a harmless warning from VASP's mixer (BRMIX).", "definitions": "A positive shift is to a higher binding energy. It's that between two peaks of one sample, with one Fermi level, in the limit of few defects. A defect that moves the Fermi level also moves all the peaks together, which isn't counted. A charged defect's own potential is counted, with no screening by free carriers or by a nearby defect of the other sign. The initial-state part is from the Kohn–Sham core level in the ground state, and the screening part is the rest, which is negative where the electrons screen the hole better than at the reference. The final state is the one that an SCF with a closed shell reached, and there are no satellites, widths or intensities. Few atoms lie beside a dilute defect, so a shift doesn't show that its peak could be seen. A small v is a vacancy.", "lab_check": "This method missed its lab check, whose mark was a mean miss of 25%. On 36 shifts of a host's atom with one or two known bonds changed, r²SCAN's mean miss was 0.63 eV, or 56% of the measured shifts' mean size (59% in HSE06 and 52% in PBEsol). Of the 34 that were measured at 0.3 eV or more, it gave 33 the right sign and 1 almost no shift, but it gave the smaller shift of Si–H in silicon the wrong sign. All are lines of O, C, Si, Ge or As, so no metal's line was checked, and none was measured at a lone defect in a bulk crystal. They are of the same bond at a surface, at an interface or in a film, where its strain, screening and charge differ. Our shift was too large in 13 of the 14 where our defect was charged (mostly O–H), and too small in 15 of the 22 where it was neutral. On 6 shifts between two forms of a guest, mostly in heavily doped or implanted samples, r²SCAN's mean miss was 2.55 eV (89%), with every sign right. Most of that miss is from two shifts in SiO₂ between forms of opposite charge, which it made about 2.5 times too large.", "known_error": "In our tests in r²SCAN, a cell about twice as large moved 35 shifts at 16 charged defects by a mean 0.02 eV (1.5% of their mean size) and at most 0.08, and 12 shifts at 6 neutral ones by a mean 0.04 eV (6%) and at most 0.15, at a deep defect in silicon. A cutoff of 600 eV with harder PAW files for the light elements moved 20 shifts by a mean 0.01 eV (0.7%). Like atoms' core levels in the perfect cells differ by up to 0.04 eV, and mostly by under 0.01, so a shift of under 0.1 eV means little. Searching 61 defects again, with three times the random moves, found a lower state at 7 of their 183 stable charges (4%).", "notes": ["In r²SCAN an atom of Al_Ti–v_O(+1) moved 0.47 Å from the start, which was HSE06's shape, so the two functionals may differ on its structure.", "In our tests on a few gas molecules, the frozen core of this PAW file for Al put two Al 2p shifts a mean 0.15 eV (12%) off all-electron ΔSCF's in PySCF."], "lines": [{"line": "Al 2p", "atom": "Al1", "which": "the defect's own Al", "neighbours_in_r²SCAN": "5 O at 1.77 to 1.86 Å", "Bader_charge_in_r²SCAN_e": 2.5, "against": "the line of Al_Ti(-1) in the same crystal", "shift_eV": {"r²SCAN": 0.06, "HSE06": 0.09, "PBEsol": 0.07}, "agreement_between_methods": "The three methods agree that it's within 0.1 eV of zero. They span 0.03 eV.", "parts_in_r²SCAN_eV": {"initial_state": 0.04, "screening": 0.02}, "alignment_and_images_included_in_r²SCAN_eV": 0.08, "reference_sites_in_r²SCAN": [{"neighbours": "6 O at 1.90 to 1.92 Å", "Bader_charge_e": 2.52}]}, {"line": "O 1s", "atom": "O4", "which": "the O whose bonds the defect changes most, or one of several such, which is on or near a site of its own, 1.9 Å from the nearest part of the defect", "neighbours_in_r²SCAN": "1 Al at 1.85 Å and 2 Ti at 1.92 Å", "Bader_charge_in_r²SCAN_e": -1.29, "against": "the line of O in the perfect crystal", "shift_eV": {"r²SCAN": 0.1, "HSE06": 0.07, "PBEsol": 0.1}, "agreement_between_methods": "The three methods agree that it's within 0.1 eV of zero. They span 0.03 eV.", "parts_in_r²SCAN_eV": {"initial_state": -0.22, "screening": 0.32}, "alignment_and_images_included_in_r²SCAN_eV": -0.02, "reference_sites_in_r²SCAN": [{"neighbours": "3 Ti at 1.93 to 1.99 Å", "Bader_charge_e": -1.16}]}, {"line": "Ti 2p", "atom": "Ti8", "which": "the Ti whose bonds the defect changes most, or one of several such, which is on or near a site of its own, 2.1 Å from the nearest part of the defect", "neighbours_in_r²SCAN": "5 O at 1.84 to 1.94 Å", "Bader_charge_in_r²SCAN_e": 2.28, "against": "the line of Ti in the perfect crystal", "shift_eV": {"r²SCAN": -0.25, "HSE06": -0.32, "PBEsol": -0.22}, "agreement_between_methods": "The three methods agree on the sign. They span 0.10 eV, or 38% of their mean size.", "parts_in_r²SCAN_eV": {"initial_state": -0.44, "screening": 0.19}, "alignment_and_images_included_in_r²SCAN_eV": -0.02, "reference_sites_in_r²SCAN": [{"neighbours": "6 O at 1.93 to 1.99 Å", "Bader_charge_e": 2.33}]}], "structure_in_r²SCAN": {"shape": "One Al lies on a 6-fold site of Ti, with 5 O at 1.77 to 1.86 Å. A 3-fold site of O is empty, 2.21 Å from the Al. Of the host's other atoms, these have drawn apart: Ti–O from 1.93 to 2.53 Å.", "largest_force_eV_per_Å": 0.03, "triplet_above_the_closed_shell_at_this_structure_and_k_point_eV": 2.9, "nearest_and_most_shifted_atoms": {"columns": "atom, x, y and z (Å from the defect's middle), Bader charge (e), and initial-state shift (eV; Al 2p, O 1s and Ti 2p) from its own site in the perfect crystal, or for one of the defect's own atoms from its reference", "rows": ["Al1 0.002 -1.075 0.267 +2.50 +0.04", "O2 0.003 -2.769 -0.233 -1.30 -0.13", "O3 -0.003 -0.661 -1.535 -1.31 -0.01", "O4 0.003 -0.875 2.110 -1.29 -0.22", "O5 1.811 -0.735 0.527 -1.30 -0.21", "O6 -1.810 -0.728 0.532 -1.30 -0.18", "O7 0.000 2.580 -1.514 -1.16 +0.29", "Ti8 -0.002 0.956 -2.412 +2.28 -0.44", "Ti9 0.002 3.200 0.226 +2.27 -0.37", "O10 1.859 2.878 0.575 -1.18 +0.08", "O11 -1.863 2.896 0.577 -1.18 +0.10", "Ti12 -0.005 -2.718 -2.185 +2.32 +0.20", "Ti13 -1.863 -0.764 2.538 +2.33 -0.02", "Ti14 1.867 -0.803 2.551 +2.33 -0.03", "O15 1.914 1.031 -2.711 -1.17 +0.03", "O16 -1.910 1.036 -2.717 -1.17 +0.01", "O17 0.008 4.914 -0.292 -1.15 +0.61"]}, "references": {"Al_Ti(-1)": "One Al lies on a 6-fold site of Ti, with 6 O at 1.90 to 1.92 Å."}, "primitive_cell_Å": ["-3.7775 0.0000 0.0000", "0.0000 -3.7775 0.0000", "1.8888 1.8888 4.7904"], "supercell_matrix": [[2, -1, 2], [1, -2, -2], [4, 1, 1]], "nearest_image_Å": 12.8}, "run_times": ["r²SCAN relaxation in VASP, with core levels and a triplet's single point, 2 runs (161 to 162 atoms): 1,189 to 14,695 s each on 16 vCPUs (AMD EPYC, Intel Xeon).", "r²SCAN relaxation of the perfect cell in VASP, with core levels and Bader charges (162 atoms): 393 s on 16 vCPUs (AMD EPYC).", "r²SCAN single point in VASP, and its Bader charges in critic2, 3 runs (161 to 162 atoms): 232 to 612 s each on 16 vCPUs (AMD EPYC).", "r²SCAN single points without a core hole and with each, in VASP, from a semilocal warm-up, 4 runs (161 to 162 atoms): 614 to 4,390 s each on 16 vCPUs (AMD EPYC, Intel Xeon).", "HSE06 single point without a core hole, in VASP, from a semilocal warm-up, 3 runs (161 to 162 atoms): 1,443 to 3,088 s each on 16 vCPUs (AMD EPYC, Intel Xeon).", "HSE06 single point with a core hole, in VASP, from a semilocal warm-up, 6 runs (161 to 162 atoms): 1,610 to 3,602 s each on 16 vCPUs (AMD EPYC, Intel Xeon).", "PBEsol single points without a core hole and with each, in VASP, from a semilocal warm-up, 4 runs (161 to 162 atoms): 368 to 1,044 s each on 16 vCPUs (AMD EPYC).", "PBEsol single point without a core hole, in VASP, from a semilocal warm-up (162 atoms): 159 s on 16 vCPUs (AMD EPYC)."]}